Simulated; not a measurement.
{"formula": "HgIn4As4Se", "space_group": "R3m", "property": "surface energy and work function", "of": {"face": "(1 0 -1 1)", "terminations": ["half a plane of As, with In at 0.19 Å and Se at 0.75 Å beneath it as cut", "half a plane of As, with Hg at 0.57 Å beneath it as cut"]}, "method": {"name": "r²SCAN+rVV10 on a slab", "program": "dft", "known_error": "In our r²SCAN tests, work functions were 0.2 eV too low on average and up to 0.7 (37 faces of 16 crystals), and five elements' mean surface energies within 21% of measurement; compounds' are untested."}, "notes": ["The surface stress is rough: in our test on one face of a metal, it went from 0.8 to 1.9 N/m with the mesh and the thickness.", "The cut leaves half of one plane on each side, and a face that ends in a whole plane can have very different values.", "The cut breaks 6.6 In–As (2.63 to 2.64 Å) and 2.6 Hg–Se (2.72 Å) bonds per nm², for the two new faces together.", "The slab's two sides differ, so its energy and stress are their means, and any pair of numbers is in the order of the terminations.", "The slab is bare and stoichiometric. A learned potential (PET-OMat) chose its cut and starting positions, from which r²SCAN+rVV10 relaxed it, with its middle held. A reconstruction may have been missed, and no other thickness was tried.", "The values leave out spin–orbit coupling."], "caution": "Some of these results are doubtful; see the notes after them.", "structure": {"cell": {"a": 4.304, "c": 52.931}, "sites": [["Hg", "3a", 0, 0, 0], ["In", "3a", 0, 0, 0.1972], ["In", "3a", 0, 0, 0.3978], ["In", "3a", 0, 0, 0.5965], ["In", "3a", 0, 0, 0.7975], ["As", "3a", 0, 0, 0.0483], ["As", "3a", 0, 0, 0.2471], ["As", "3a", 0, 0, 0.4477], ["As", "3a", 0, 0, 0.8474], ["Se", "3a", 0, 0, 0.6458]], "relaxed_in": "r²SCAN+rVV10", "starting_structure": "a calculated one, made by putting other elements into a structure from the Materials Project or the Crystallography Open Database and relaxing it with the learned potential PET-OMat", "slab": {"atoms": 60, "thickness_A": 11.2, "surface_cell": {"a": 8.61, "b": 17.82, "gamma": 96.9}}}, "values": {"mean_surface_energy_J_per_m2": 0.77, "work_function_eV": null, "mean_tensile_surface_stress_averaged_over_directions_N_per_m": 0.7, "outer_atoms_move_out_from_slab_middle_A": [{"As": 0.12}, {"As": -0.43}]}, "ground_state": {"method": "r²SCAN+rVV10", "program": "dft", "energy_above_hull_meV_per_atom": 10, "magnetic_order": "none"}, "notes_on_the_results": {"notes": ["The crystal has next to no gap, but the slab has one of 0.65 eV, and its Fermi level is taken at the middle of that. So its levels are unreliable, and aren't given as values.", "Relaxing forms new As–As bonds of 2.56 Å.", "It moves In atoms by up to 2.5 Å, so the values are of a face that has rearranged, and may no longer end as it was cut.", "Another cut of this face gives 0.78 J/m², as the mean of its two sides.", "The remaining notes are on the crystal's structure and ground state.", "The ground state's bands, in r²SCAN+rVV10, touch or overlap only slightly, and that functional can close a real gap."]}, "run_times": {"this_property": ["The learned potential PET-OMat, first guess at the structure, which DFT may not use (10 atoms): 6 s on 4 vCPUs (AMD EPYC).", "The learned potential PET-OMat, screening and relaxations of candidate slabs, 3 runs (at most 112 atoms): from 41 s (1 face) to 3.8 min (14 faces) on 16 vCPUs (Intel Xeon), summing to 5.6 min.", "r²SCAN+rVV10 relaxation in a fixed cell, 6 runs (cell with vacuum): from 2.6 min (20 atoms, 45 k-points, 13 steps) to 17 min (60 atoms, 15 k-points, 18 steps) on 16 vCPUs (AMD EPYC), summing to 51 min.", "r²SCAN+rVV10 single point, 9 runs: from 67 s (20 atoms, 104 k-points, cell with vacuum) to 5.0 min (60 atoms, 28 k-points, cell with vacuum) on 16 vCPUs (AMD EPYC), summing to 27 min.", "r²SCAN+rVV10 single point with band energies, 4 runs (bands at 17 k-points, cell with vacuum): from 4.8 min (50 atoms, 32 k-points) to 8.9 min (60 atoms, 28 k-points) on 16 vCPUs (AMD EPYC), summing to 28 min.", "Together these used 30 vCPU-hours.", "These runs were for 6 cuts of its faces together."]}}